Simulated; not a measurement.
{"formula": "Sc5Si2Bi", "space_group": "I4/mcm", "property": "a calculation that gave no result", "of": {"calculation": "magnetocrystalline anisotropy", "settings": {"functional": "r2SCAN", "self-consistent": false}}, "method": {"name": "magnetocrystalline anisotropy, for the crystal as relaxed in r²SCAN", "program": "dft"}, "notes": ["The remaining notes are on the crystal's structure and ground state.", "r²SCAN can give a metal moments that are too large, or that the real one lacks, and can choose the wrong order."], "structure": {"cell": {"a": 7.235, "c": 12.996}, "sites": [["Sc", "4c", 0, 0, 0], ["Sc", "16l", 0.1611, 0.6611, 0.1387], ["Si", "8h", 0.3634, 0.8634, 0], ["Bi", "4a", 0, 0, 0.25]], "relaxed_in": "r²SCAN", "starting_structure": "a calculated one from the Alexandria database"}, "ground_state": {"method": "r²SCAN", "program": "dft", "energy_above_hull_meV_per_atom": 24, "magnetic_order": "ferromagnetic"}, "notes_on_the_results": {"notes": ["The anisotropy is not settled, since the spins' response to spin–orbit coupling could not be solved."]}, "run_times": {"this_calculation": ["r²SCAN single point with force-theorem magnetic anisotropy, stopped by an error (16 atoms, 5×5×5 k-mesh, spin-polarised): 51 s on 16 vCPUs (AMD EPYC)."]}}